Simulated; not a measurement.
{"series": "Ge on P in GaP", "what_changes": "the dopant's concentration, and with it the shape of its ordered array", "about": "These values are gathered from the members' own records, and the series may have further members that aren't given here. A pair of members is compared in the methods that have both. The methods disagree on it if two put it in opposite orders, each by more than any stated margin, and it's otherwise too close to tell if one is within that margin. Signs are counted likewise. A percentage is null where the mean size is within the margin. Agreement between methods doesn't show that they're right.", "quantities": [{"quantity": "free electrons for each dopant, with holes negative", "methods_and_checks": ["Plane-wave PAW calculations in VASP 6.6.1 (our patched build) of ordered supercells with the undoped lattice, on r²SCAN's structures (with rVV10 in a layered host), with no spin–orbit coupling. Our own script unfolds their bands onto the host's."], "members": [{"member": "1.56% of the P sites (3.9×10²⁰ cm⁻³)", "note": "In LAK its carriers are neither clearly free nor clearly bound. In LAK a band edge isn't well defined. In r²SCAN and TASK it mixes so much with the band that its mass is rough.", "r²SCAN": -1.0, "TASK": -1.0}, {"member": "3.12% of the P sites (7.7×10²⁰ cm⁻³)", "note": "In LAK it mixes so much with the band that its mass is rough.", "HSE06": -1.0, "r²SCAN": -1.0, "TASK": -1.0, "LAK": -1.0}, {"member": "6.25% of the P sites (1.5×10²¹ cm⁻³)", "note": "In HSE06, r²SCAN, TASK and LAK it mixes so much with the band that its mass is rough.", "HSE06": -1.0, "r²SCAN": -1.0, "TASK": -1.0, "LAK": -1.0}], "agreement": {"margin": 0.15, "all methods": {"on_each_member's_sign": {"agree": 3, "disagree": 0}, "on_each_pair's_order": {"agree": 0, "disagree": 0, "too_close_to_tell": 3}}, "TASK against r²SCAN": {"on_each_member's_sign": {"agree": 3, "disagree": 0}, "on_each_pair's_order": {"agree": 0, "disagree": 0, "too_close_to_tell": 3}, "mean_difference": 0.0, "mean_absolute_difference_as_percent_of_the_mean_size": 0.0, "mean_absolute_difference_in_changes_between_members_as_percent_of_their_mean_size": null}, "HSE06 against r²SCAN": {"on_each_member's_sign": {"agree": 2, "disagree": 0}, "on_each_pair's_order": {"agree": 0, "disagree": 0, "too_close_to_tell": 1}, "mean_difference": 0.0, "mean_absolute_difference_as_percent_of_the_mean_size": 0.0, "mean_absolute_difference_in_changes_between_members_as_percent_of_their_mean_size": null}, "LAK against r²SCAN": {"on_each_member's_sign": {"agree": 2, "disagree": 0}, "on_each_pair's_order": {"agree": 0, "disagree": 0, "too_close_to_tell": 1}, "mean_difference": 0.0, "mean_absolute_difference_as_percent_of_the_mean_size": 0.0, "mean_absolute_difference_in_changes_between_members_as_percent_of_their_mean_size": null}}}, {"quantity": "the change in the gap between the host's band edges, at the undoped lattice, in eV", "methods_and_checks": ["Plane-wave PAW calculations in VASP 6.6.1 (our patched build) of ordered supercells with the undoped lattice, on r²SCAN's structures (with rVV10 in a layered host), with no spin–orbit coupling. Our own script unfolds their bands onto the host's. None of these functionals has the carriers' dynamical screening, which narrows a real doped crystal's gap, and only the hybrid has part of their exchange. The gap's narrowing by carriers missed our check: for Si in β-Ga₂O₃ and Zn in GaAs, HSE06 gave only about 12% of that inferred from measurements, and the meta-GGAs about 5%. For 11 isovalent dopants in tetrahedral hosts and In₂O₃, HSE06's change of gap, with the lattice free, always had the measured sign, and a median error of 0.02 eV, or 18% (15 to 34% in the meta-GGAs). It missed our check on the differences between one host's dopants. The array's shape matters. For 147 dopants in two shapes of cell, scaled to one concentration, r²SCAN's change of gap differed by a median of 0.012 eV (28% of it), and for one in ten by over 0.04 eV, or more than its own size. The edges are the host's own, at Γ and at 0.86 of the way from Γ to X, and each is the mean of any states that the dopant splits, at one k-point of the cell. Its own states, a split-off one or another valley may lie further into the gap."], "members": [{"member": "1.56% of the P sites (3.9×10²⁰ cm⁻³)", "note": "In LAK its carriers are neither clearly free nor clearly bound. In LAK a band edge isn't well defined. In r²SCAN and TASK it mixes so much with the band that its mass is rough.", "r²SCAN": -0.122, "TASK": -0.139}, {"member": "3.12% of the P sites (7.7×10²⁰ cm⁻³)", "note": "In LAK it mixes so much with the band that its mass is rough.", "HSE06": -0.186, "r²SCAN": -0.148, "TASK": -0.167, "LAK": -0.174}, {"member": "6.25% of the P sites (1.5×10²¹ cm⁻³)", "note": "In HSE06, r²SCAN, TASK and LAK it mixes so much with the band that its mass is rough.", "HSE06": -0.268, "r²SCAN": -0.221, "TASK": -0.252, "LAK": -0.257}], "agreement": {"margin": 0.01, "all methods": {"on_each_member's_sign": {"agree": 3, "disagree": 0}, "on_each_pair's_order": {"agree": 3, "disagree": 0}}, "TASK against r²SCAN": {"on_each_member's_sign": {"agree": 3, "disagree": 0}, "on_each_pair's_order": {"agree": 3, "disagree": 0}, "mean_difference": -0.0223, "mean_absolute_difference_as_percent_of_the_mean_size": 13.6, "mean_absolute_difference_in_changes_between_members_as_percent_of_their_mean_size": 14.1}, "HSE06 against r²SCAN": {"on_each_member's_sign": {"agree": 2, "disagree": 0}, "on_each_pair's_order": {"agree": 1, "disagree": 0}, "mean_difference": -0.0425, "mean_absolute_difference_as_percent_of_the_mean_size": 23.0, "mean_absolute_difference_in_changes_between_members_as_percent_of_their_mean_size": 12.3}, "LAK against r²SCAN": {"on_each_member's_sign": {"agree": 2, "disagree": 0}, "on_each_pair's_order": {"agree": 1, "disagree": 0}, "mean_difference": -0.031, "mean_absolute_difference_as_percent_of_the_mean_size": 16.8, "mean_absolute_difference_in_changes_between_members_as_percent_of_their_mean_size": 13.7}}}, {"quantity": "the change in the gap once the lattice is free, in eV", "methods_and_checks": ["Plane-wave PAW calculations in VASP 6.6.1 (our patched build) of ordered supercells with the undoped lattice, on r²SCAN's structures (with rVV10 in a layered host), with no spin–orbit coupling. Our own script unfolds their bands onto the host's. None of these functionals has the carriers' dynamical screening, which narrows a real doped crystal's gap, and only the hybrid has part of their exchange. The gap's narrowing by carriers missed our check: for Si in β-Ga₂O₃ and Zn in GaAs, HSE06 gave only about 12% of that inferred from measurements, and the meta-GGAs about 5%. For 11 isovalent dopants in tetrahedral hosts and In₂O₃, HSE06's change of gap, with the lattice free, always had the measured sign, and a median error of 0.02 eV, or 18% (15 to 34% in the meta-GGAs). It missed our check on the differences between one host's dopants. The array's shape matters. For 147 dopants in two shapes of cell, scaled to one concentration, r²SCAN's change of gap differed by a median of 0.012 eV (28% of it), and for one in ten by over 0.04 eV, or more than its own size. The edges are the host's own, at Γ and at 0.86 of the way from Γ to X, and each is the mean of any states that the dopant splits, at one k-point of the cell. Its own states, a split-off one or another valley may lie further into the gap. To that is added the undoped host's change of gap, in r²SCAN, under the strain that would free the doped cell."], "members": [{"member": "1.56% of the P sites (3.9×10²⁰ cm⁻³)", "note": "In LAK its carriers are neither clearly free nor clearly bound. In LAK a band edge isn't well defined. In r²SCAN and TASK it mixes so much with the band that its mass is rough.", "r²SCAN": -0.119, "TASK": -0.136}, {"member": "3.12% of the P sites (7.7×10²⁰ cm⁻³)", "note": "In LAK it mixes so much with the band that its mass is rough.", "HSE06": -0.178, "r²SCAN": -0.141, "TASK": -0.16, "LAK": -0.166}, {"member": "6.25% of the P sites (1.5×10²¹ cm⁻³)", "note": "In HSE06, r²SCAN, TASK and LAK it mixes so much with the band that its mass is rough.", "HSE06": -0.254, "r²SCAN": -0.208, "TASK": -0.239, "LAK": -0.243}], "agreement": {"margin": 0.01, "all methods": {"on_each_member's_sign": {"agree": 3, "disagree": 0}, "on_each_pair's_order": {"agree": 3, "disagree": 0}}, "TASK against r²SCAN": {"on_each_member's_sign": {"agree": 3, "disagree": 0}, "on_each_pair's_order": {"agree": 3, "disagree": 0}, "mean_difference": -0.0223, "mean_absolute_difference_as_percent_of_the_mean_size": 14.3, "mean_absolute_difference_in_changes_between_members_as_percent_of_their_mean_size": 15.7}, "HSE06 against r²SCAN": {"on_each_member's_sign": {"agree": 2, "disagree": 0}, "on_each_pair's_order": {"agree": 1, "disagree": 0}, "mean_difference": -0.0415, "mean_absolute_difference_as_percent_of_the_mean_size": 23.8, "mean_absolute_difference_in_changes_between_members_as_percent_of_their_mean_size": 13.4}, "LAK against r²SCAN": {"on_each_member's_sign": {"agree": 2, "disagree": 0}, "on_each_pair's_order": {"agree": 1, "disagree": 0}, "mean_difference": -0.03, "mean_absolute_difference_as_percent_of_the_mean_size": 17.2, "mean_absolute_difference_in_changes_between_members_as_percent_of_their_mean_size": 14.9}}}, {"quantity": "the Fermi level's depth into the valence band, in eV", "methods_and_checks": ["Plane-wave PAW calculations in VASP 6.6.1 (our patched build) of ordered supercells with the undoped lattice, on r²SCAN's structures (with rVV10 in a layered host), with no spin–orbit coupling. Our own script unfolds their bands onto the host's. The rise of the absorption edge, or of the Fermi level over the valence edge, missed our check: for 10 donors in oxides and GaN, HSE06's was always above the measured one, by a median of 0.24 eV, or 82%, and the meta-GGAs' by 0.23 to 0.29 eV. It had the right order in 39 of the 41 pairs of one lab's samples that differ by over 0.05 eV. Between two shapes of cell, for 120 donors and acceptors in r²SCAN, the dopant's effect on the Fermi level differed by a median of 0.006 eV (2% of its depth), and for one in ten by over 0.04 eV (9%). Its effect on the mass differed by under 4% of the mass for nine in ten."], "members": [{"member": "1.56% of the P sites (3.9×10²⁰ cm⁻³)", "note": "In LAK its carriers are neither clearly free nor clearly bound. In LAK a band edge isn't well defined. In r²SCAN and TASK it mixes so much with the band that its mass is rough.", "r²SCAN": 0.126, "TASK": 0.131}, {"member": "3.12% of the P sites (7.7×10²⁰ cm⁻³)", "note": "In LAK it mixes so much with the band that its mass is rough.", "HSE06": 0.193, "r²SCAN": 0.19, "TASK": 0.198, "LAK": 0.174}, {"member": "6.25% of the P sites (1.5×10²¹ cm⁻³)", "note": "In HSE06, r²SCAN, TASK and LAK it mixes so much with the band that its mass is rough.", "HSE06": 0.278, "r²SCAN": 0.276, "TASK": 0.288, "LAK": 0.255}], "agreement": {"margin": 0.03, "all methods": {"on_each_member's_sign": {"agree": 3, "disagree": 0}, "on_each_pair's_order": {"agree": 3, "disagree": 0}}, "TASK against r²SCAN": {"on_each_member's_sign": {"agree": 3, "disagree": 0}, "on_each_pair's_order": {"agree": 3, "disagree": 0}, "mean_difference": 0.00833, "mean_absolute_difference_as_percent_of_the_mean_size": 4.2, "mean_absolute_difference_in_changes_between_members_as_percent_of_their_mean_size": 4.7}, "HSE06 against r²SCAN": {"on_each_member's_sign": {"agree": 2, "disagree": 0}, "on_each_pair's_order": {"agree": 1, "disagree": 0}, "mean_difference": 0.0025, "mean_absolute_difference_as_percent_of_the_mean_size": 1.1, "mean_absolute_difference_in_changes_between_members_as_percent_of_their_mean_size": 1.2}, "LAK against r²SCAN": {"on_each_member's_sign": {"agree": 2, "disagree": 0}, "on_each_pair's_order": {"agree": 1, "disagree": 0}, "mean_difference": -0.0185, "mean_absolute_difference_as_percent_of_the_mean_size": 7.9, "mean_absolute_difference_in_changes_between_members_as_percent_of_their_mean_size": 5.8}}}, {"quantity": "the holes' optical mass, in free electron masses", "methods_and_checks": ["Plane-wave PAW calculations in VASP 6.6.1 (our patched build) of ordered supercells with the undoped lattice, on r²SCAN's structures (with rVV10 in a layered host), with no spin–orbit coupling. Our own script unfolds their bands onto the host's. The masses missed our check against measured plasma energies: for 10 pairs of host and dopant, HSE06's median error was 32%, and the meta-GGAs' 19 to 34%. In HSE06, Mo in In₂O₃ got no mass, and counts as a miss. P in Ge was within 1%, Sn in In₂O₃ about 10% too light, C in GaAs 45% too heavy, and Nb in SrTiO₃ 65% too light. Two labs' masses for Al in ZnO themselves differ by a factor of 1.8. Between two shapes of cell, for 120 donors and acceptors in r²SCAN, the dopant's effect on the Fermi level differed by a median of 0.006 eV (2% of its depth), and for one in ten by over 0.04 eV (9%). Its effect on the mass differed by under 4% of the mass for nine in ten."], "members": [{"member": "1.56% of the P sites (3.9×10²⁰ cm⁻³)", "note": "In LAK its carriers are neither clearly free nor clearly bound. In LAK a band edge isn't well defined. In r²SCAN and TASK it mixes so much with the band that its mass is rough.", "r²SCAN": 0.488, "TASK": 0.478}, {"member": "3.12% of the P sites (7.7×10²⁰ cm⁻³)", "note": "In LAK it mixes so much with the band that its mass is rough.", "HSE06": 0.446, "r²SCAN": 0.454, "TASK": 0.436, "LAK": 0.489}, {"member": "6.25% of the P sites (1.5×10²¹ cm⁻³)", "note": "In HSE06, r²SCAN, TASK and LAK it mixes so much with the band that its mass is rough.", "HSE06": 0.453, "r²SCAN": 0.466, "TASK": 0.445, "LAK": 0.494}], "agreement": {"margin": 0.04, "all methods": {"on_each_member's_sign": {"agree": 3, "disagree": 0}, "on_each_pair's_order": {"agree": 0, "disagree": 0, "too_close_to_tell": 3}}, "TASK against r²SCAN": {"on_each_member's_sign": {"agree": 3, "disagree": 0}, "on_each_pair's_order": {"agree": 0, "disagree": 0, "too_close_to_tell": 3}, "mean_difference": -0.0163, "mean_absolute_difference_as_percent_of_the_mean_size": 3.5, "mean_absolute_difference_in_changes_between_members_as_percent_of_their_mean_size": null}, "HSE06 against r²SCAN": {"on_each_member's_sign": {"agree": 2, "disagree": 0}, "on_each_pair's_order": {"agree": 0, "disagree": 0, "too_close_to_tell": 1}, "mean_difference": -0.0105, "mean_absolute_difference_as_percent_of_the_mean_size": 2.3, "mean_absolute_difference_in_changes_between_members_as_percent_of_their_mean_size": null}, "LAK against r²SCAN": {"on_each_member's_sign": {"agree": 2, "disagree": 0}, "on_each_pair's_order": {"agree": 0, "disagree": 0, "too_close_to_tell": 1}, "mean_difference": 0.0315, "mean_absolute_difference_as_percent_of_the_mean_size": 6.8, "mean_absolute_difference_in_changes_between_members_as_percent_of_their_mean_size": null}}}, {"quantity": "the holes' optical mass over that of the undoped host's rigid bands with as many, less one, in %", "methods_and_checks": ["Plane-wave PAW calculations in VASP 6.6.1 (our patched build) of ordered supercells with the undoped lattice, on r²SCAN's structures (with rVV10 in a layered host), with no spin–orbit coupling. Our own script unfolds their bands onto the host's. Between two shapes of cell, for 120 donors and acceptors in r²SCAN, the dopant's effect on the Fermi level differed by a median of 0.006 eV (2% of its depth), and for one in ten by over 0.04 eV (9%). Its effect on the mass differed by under 4% of the mass for nine in ten."], "members": [{"member": "1.56% of the P sites (3.9×10²⁰ cm⁻³)", "note": "In LAK its carriers are neither clearly free nor clearly bound. In LAK a band edge isn't well defined. In r²SCAN and TASK it mixes so much with the band that its mass is rough.", "r²SCAN": 13.0, "TASK": 15.0}, {"member": "3.12% of the P sites (7.7×10²⁰ cm⁻³)", "note": "In LAK it mixes so much with the band that its mass is rough.", "HSE06": 0.0, "r²SCAN": 1.0, "TASK": 1.0, "LAK": 2.0}, {"member": "6.25% of the P sites (1.5×10²¹ cm⁻³)", "note": "In HSE06, r²SCAN, TASK and LAK it mixes so much with the band that its mass is rough.", "HSE06": -4.0, "r²SCAN": -3.0, "TASK": -2.0, "LAK": -2.0}], "agreement": {"margin": 8.0, "all methods": {"on_each_member's_sign": {"agree": 1, "disagree": 0, "too_close_to_tell": 2}, "on_each_pair's_order": {"agree": 2, "disagree": 0, "too_close_to_tell": 1}}, "TASK against r²SCAN": {"on_each_member's_sign": {"agree": 1, "disagree": 0, "too_close_to_tell": 2}, "on_each_pair's_order": {"agree": 2, "disagree": 0, "too_close_to_tell": 1}, "mean_difference": 1.0, "mean_absolute_difference_as_percent_of_the_mean_size": null, "mean_absolute_difference_in_changes_between_members_as_percent_of_their_mean_size": 12.5}, "HSE06 against r²SCAN": {"on_each_member's_sign": {"agree": 0, "disagree": 0, "too_close_to_tell": 2}, "on_each_pair's_order": {"agree": 0, "disagree": 0, "too_close_to_tell": 1}, "mean_difference": -1.0, "mean_absolute_difference_as_percent_of_the_mean_size": null, "mean_absolute_difference_in_changes_between_members_as_percent_of_their_mean_size": null}, "LAK against r²SCAN": {"on_each_member's_sign": {"agree": 0, "disagree": 0, "too_close_to_tell": 2}, "on_each_pair's_order": {"agree": 0, "disagree": 0, "too_close_to_tell": 1}, "mean_difference": 1.0, "mean_absolute_difference_as_percent_of_the_mean_size": null, "mean_absolute_difference_in_changes_between_members_as_percent_of_their_mean_size": null}}}, {"quantity": "the lattice's mean linear strain over the dopants' density, in Å³", "methods_and_checks": ["r²SCAN in VASP 6.6.1 (our patched build): the stress of an ordered supercell, relaxed at the undoped lattice, over the host's stiffness. Against measured lattices, for 17 dopants in Si, Ge, diamond, GaAs, GaSb and two oxides, the median error in the strain over the dopants' density was 0.25 Å³, or 9%, with every sign right, which passed our check. In those oxides, Nb's in SrTiO₃ was 1% too large, and Sn's in In₂O₃ 37% too small. It has no layered host."], "members": [{"member": "1.56% of the P sites (3.9×10²⁰ cm⁻³)", "note": "In LAK its carriers are neither clearly free nor clearly bound. In LAK a band edge isn't well defined. In r²SCAN and TASK it mixes so much with the band that its mass is rough.", "r²SCAN": 1.86}, {"member": "3.12% of the P sites (7.7×10²⁰ cm⁻³)", "note": "In LAK it mixes so much with the band that its mass is rough.", "r²SCAN": 1.84}, {"member": "6.25% of the P sites (1.5×10²¹ cm⁻³)", "note": "In HSE06, r²SCAN, TASK and LAK it mixes so much with the band that its mass is rough.", "r²SCAN": 1.77}]}]}